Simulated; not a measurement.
{"material": "I4/mcm W₂B(211) on I4/mmm WSi₂(101)", "family": "joints between two conductors", "design": {"substrate": "WSi2", "film": "W2B", "fit": 1}, "method": "One abrupt interface between two stoichiometric slabs in vacuum, at 0 K, with the film strained to the substrate. Indices are on the axes of each space group's standard setting. Each crystal was relaxed beforehand in r²SCAN+rVV10 in VASP. The learned potential PET-MAD ranked its faces and endings, and with D3 chose the arrangement, and but for magnetic metals and some other magnets set the film's thinning and inner displacements and each slab's far face, which DFT holds as they are. r²SCAN+rVV10 in our DFT code (PAW, 480 eV, dipole correction) relaxed up to 6 Å on each side of the interface, and the same atoms of each slab alone, for up to three pairs of endings. The values are those of the pair with the highest work of separation less the cost of its two cuts, which is the potential's less what the bare slabs gain in DFT.", "check_against_measurements": {"summary": "The works were compared with published values for 30 pairs. The 6 pairs of solid elements, whose values rest on estimated surface energies, were 0.27 J/m² off (root mean square), but the 24 of a metal on a carbide, nitride or boride, mostly measured as liquid drops and then raised by 28% (the median by which the solid metals' calculated surface energies exceed their liquids' measured surface tensions), were 1.3 J/m² too high on average, and their differences hardly beat predicting none (1.15 against 1.26 J/m²). The work functions of 41 faces, nearly all of elements, were 0.31 eV off, and 0.11 eV too low on average. Works between other compounds, and the distance, are unchecked. About a fifth of the library was added after this comparison: most of its magnets, ordered alloys and semimetals, every crystal of over 24 atoms, and those with Pr, Nd or a noble gas.", "properties": {"work of separation": {"bar": "missed, with an error in a change of 1.18 J/m², against a bar of 0.45 and 1.44 for predicting no change", "least_change_taken_as_resolved": "1.45 J/m²"}, "contact potential": {"bar": "missed, with an error in a change of 0.41 eV, against a bar of 0.30 and 0.82 for predicting no change", "least_change_taken_as_resolved": "0.45 eV"}}}, "warnings": ["Nothing tests how far the two crystals would react in time, or whether this interface could be grown. Other faces, endings or oxygen contents can give very different values."], "caution": "Some of these results are doubtful; see the notes after them.", "substrate": {"formula": "WSi2", "space_group": "I4/mmm", "lattice_lengths_A": [3.204, 3.204, 7.795], "face": "(101)", "cells_in_the_ending": 1, "outer_planes_before_relaxing": "Si, W at 1.0 Å, Si at 2.0 Å, Si at 3.0 Å", "on_the_relaxed_bare_face": "each element's outermost atom lies at a depth of 0.0 Å for Si and 1.0 Å for W", "bare_work_function_eV": 5.18}, "film": {"formula": "W2B", "space_group": "I4/mcm", "lattice_lengths_A": [5.542, 5.542, 4.753], "face": "(211)", "cells_in_the_ending": 1, "outer_planes_before_relaxing": "WB, W₂ at 0.5 Å, WB at 1.0 Å, WB at 2.3 Å", "on_the_relaxed_bare_face": "each element's outermost atom lies at a depth of 0.0 Å for B and 0.2 Å for W", "note": "The lattice lengths are the unstrained crystal's, and the bare levels the strained film's.", "bare_work_function_eV": 4.84}, "fit": "2 cells of W₂B(211) on 5 of WSi₂(101), with [11-3] along [10-1], in 67.5 Å² and 132 atoms; the film is strained by +3.6% and −2.0% in the plane and −0.3% along its normal", "values": {"work_of_separation_J_per_m2": 4.31, "shortest_distance_across_A": 2.04, "contact_potential_eV": -0.34}, "standard_errors": {}, "definitions": {"work_of_separation_J_per_m2": "The energy to part the interface into two relaxed slabs, with the film still strained.", "shortest_distance_across_A": "The shortest distance between an atom of the substrate and one of the film.", "contact_potential_eV": "The film's work function less the substrate's, on the bare faces that join."}, "search": ["the learned potential PET-MAD, with D3's dispersion, relaxed 32 placings, and has a work of separation of 4.65 J/m² for this one", "WSi₂ ends, before relaxing and in one cell of its face, in Si, W at 1.0 Å, Si at 2.0 Å, Si at 3.0 Å", "W₂B ends, before relaxing and in one cell of its face, in WB, W₂ at 0.5 Å, WB at 1.0 Å, WB at 2.3 Å"], "other_endings": [], "bonding": "shortest distance across 2.04 Å (B–Si, the film's atom first); contacts within 1.17 times their covalent radii and 0.7 Å of both atoms' shortest: B–Si 4.4 per nm² at 2.04–2.19 Å, W–Si 17.8 per nm² at 2.45–2.94 Å, B–W 4.4 per nm² at 2.46–2.68 Å, W–W 7.4 per nm² at 2.77–3.20 Å", "structure": {"cell_A": [[0.0, 8.428, 0.0], [-8.009, 4.214, 0.0], [0.0, 0.0, 38.4]], "symbols": "Si W Si Si W Si Si W Si Si W Si Si W Si Si W Si Si W Si Si W Si Si W Si Si W Si Si W Si Si W Si Si W Si Si W Si Si W Si Si W Si Si W Si Si W Si Si W Si Si W Si B W W W W B B W W W W B B W W W W B B W W W W B B W W W W B B W W W W B B W W W W B B W W W W B B W W W W B B W W W W B B W W W W B B W W W W B", "substrate_atoms": 60, "positions_from_the_learned_potential_A": [[-4.8, 3.05, 7.29], [-4.8, 9.04, 8.24], [-3.2, 2.4, 9.13], [-4.8, 4.21, 10.13], [-4.81, 10.22, 11.16], [-3.2, 3.59, 12.12], [-3.2, 9.62, 13.09], [-4.81, 3.0, 14.08], [-4.82, 9.01, 15.04], [-3.2, 2.4, 16.04], [-6.4, 8.36, 16.98], [-4.93, 10.21, 17.82], [-3.2, 7.27, 7.29], [-3.2, 4.83, 8.24], [-1.6, 6.61, 9.13], [-3.2, 8.42, 10.13], [-3.2, 6.01, 11.16], [-1.6, 7.8, 12.12], [-1.6, 5.41, 13.1], [-3.19, 7.2, 14.07], [-3.18, 4.79, 15.13], [-1.63, 6.59, 16.1], [-4.78, 4.19, 17.02], [-3.12, 6.47, 18.38], [-1.6, 3.05, 7.29], [-1.6, 9.04, 8.24], [-8.01, 6.61, 9.13], [-1.6, 4.21, 10.13], [-1.6, 1.79, 11.16], [-8.01, 7.8, 12.12], [-8.01, 5.41, 13.09], [-1.6, 3.0, 14.1], [-1.57, 9.0, 15.06], [-0.06, 2.4, 16.08], [-3.2, 8.43, 16.9], [-1.76, 1.66, 17.97], [-8.01, 11.48, 7.29], [-8.01, 9.04, 8.24], [-6.4, 10.83, 9.13], [-8.01, 12.64, 10.13], [-8.01, 10.22, 11.16], [-6.41, 3.59, 12.12], [-6.41, 9.62, 13.09], [-0.01, 7.2, 14.1], [-0.01, 4.78, 15.11], [-6.41, 10.85, 16.0], [-1.64, 4.14, 17.18], [-7.9, 10.08, 17.86], [-6.4, 7.27, 7.29], [-6.4, 4.83, 8.24], [-4.8, 6.61, 9.13], [-6.41, 8.42, 10.13], [-6.41, 6.01, 11.16], [-4.8, 7.8, 12.12], [-4.8, 5.41, 13.1], [-6.41, 7.2, 14.08], [-6.41, 4.8, 15.07], [-4.74, 6.61, 16.03], [-0.01, 8.39, 17.02], [-6.35, 5.92, 17.72], [-3.88, 9.39, 31.11], [-3.37, 5.37, 30.91], [-2.13, 2.48, 30.76], [-1.96, 8.11, 30.63], [-4.8, 3.04, 30.45], [-0.18, 1.31, 30.56], [-0.56, 7.06, 29.0], [-3.96, 9.4, 28.82], [-2.79, 6.54, 28.65], [-2.61, 3.69, 28.56], [-1.41, 0.86, 28.29], [-4.85, 3.19, 28.12], [-5.2, 9.08, 26.83], [-4.59, 5.09, 26.7], [-3.39, 2.21, 26.41], [-3.26, 7.86, 26.34], [-6.05, 11.31, 26.06], [-1.46, 0.97, 25.91], [-1.81, 6.9, 24.66], [-5.22, 9.21, 24.52], [-0.01, 0.03, 24.23], [-3.89, 3.56, 24.14], [-2.68, 9.12, 23.87], [-6.09, 11.42, 23.72], [-2.43, 2.59, 22.47], [-1.83, 7.01, 22.37], [-4.63, 10.47, 22.01], [-0.49, 1.33, 21.92], [-3.33, 4.82, 21.66], [-2.7, 9.21, 21.55], [-3.06, 6.87, 20.48], [-2.43, 2.72, 20.17], [-1.32, 8.27, 19.79], [-5.18, 3.34, 19.8], [-3.92, 8.86, 19.57], [-3.35, 4.48, 19.0], [-7.88, 7.28, 31.11], [-7.38, 11.69, 30.91], [-6.13, 8.8, 30.76], [-5.96, 6.0, 30.63], [-0.8, 5.15, 30.45], [-4.19, 7.63, 30.56], [-4.56, 4.95, 29.0], [-7.96, 7.3, 28.82], [-6.79, 4.43, 28.65], [-6.62, 10.01, 28.56], [-5.42, 7.18, 28.29], [-0.85, 5.29, 28.12], [-1.19, 2.76, 26.83], [-0.59, 7.19, 26.7], [-7.4, 8.53, 26.41], [-7.26, 5.75, 26.34], [-2.05, 4.99, 26.06], [-5.46, 7.29, 25.91], [-5.81, 4.79, 24.66], [-1.22, 2.89, 24.52], [-4.01, 6.34, 24.23], [-7.89, 9.87, 24.15], [-6.7, 7.01, 23.86], [-2.09, 5.09, 23.71], [-6.46, 8.94, 22.43], [-5.86, 4.9, 22.31], [-0.63, 4.14, 22.03], [-4.55, 7.7, 22.02], [-7.34, 11.13, 21.69], [-6.72, 7.14, 21.48], [-7.08, 4.58, 20.24], [-6.5, 9.12, 20.04], [-5.21, 6.09, 19.89], [-1.28, 5.46, 19.86], [-7.86, 6.85, 19.43], [-7.43, 11.36, 19.41]], "relaxed_positions_A": [[-4.8, 3.05, 7.29], [-4.8, 9.04, 8.24], [-3.2, 2.4, 9.13], [-4.8, 4.21, 10.13], [-4.81, 10.22, 11.16], [-3.2, 3.59, 12.12], [-3.2, 9.63, 13.1], [-4.81, 3.01, 14.09], [-4.82, 9.01, 15.05], [-3.22, 2.39, 16.06], [-6.41, 8.35, 16.97], [-4.93, 10.19, 17.86], [-3.2, 7.27, 7.29], [-3.2, 4.83, 8.24], [-1.6, 6.61, 9.13], [-3.2, 8.42, 10.13], [-3.2, 6.01, 11.16], [-1.6, 7.8, 12.12], [-1.6, 5.4, 13.11], [-3.18, 7.2, 14.09], [-3.19, 4.79, 15.15], [-1.62, 6.59, 16.12], [-4.79, 4.2, 17.07], [-3.14, 6.39, 18.32], [-1.6, 3.05, 7.29], [-1.6, 9.04, 8.24], [-8.01, 6.61, 9.13], [-1.6, 4.21, 10.13], [-1.6, 1.79, 11.16], [-8.01, 7.8, 12.12], [-8.01, 5.41, 13.1], [-1.6, 3.01, 14.11], [-1.58, 9.01, 15.09], [-0.08, 2.41, 16.1], [-3.22, 8.41, 16.92], [-1.78, 1.67, 17.99], [-8.01, 11.48, 7.29], [-8.01, 9.04, 8.24], [-6.4, 10.83, 9.13], [-8.01, 12.64, 10.13], [-8.01, 10.22, 11.16], [-6.41, 3.59, 12.12], [-6.41, 9.62, 13.1], [-0.01, 7.21, 14.12], [0.0, 4.78, 15.1], [-6.41, 10.85, 16.03], [-1.65, 4.14, 17.25], [-7.89, 10.07, 17.89], [-6.4, 7.27, 7.29], [-6.4, 4.83, 8.24], [-4.8, 6.61, 9.13], [-6.41, 8.42, 10.13], [-6.41, 6.01, 11.16], [-4.8, 7.8, 12.12], [-4.79, 5.41, 13.11], [-6.41, 7.21, 14.08], [-6.41, 4.81, 15.09], [-4.76, 6.6, 16.04], [-0.0, 8.39, 17.08], [-6.36, 5.94, 17.73], [-3.87, 9.38, 31.12], [-3.36, 5.35, 30.92], [-2.11, 2.47, 30.78], [-1.95, 8.09, 30.65], [-4.79, 3.03, 30.47], [-0.17, 1.3, 30.58], [-0.55, 7.04, 29.02], [-3.94, 9.39, 28.84], [-2.77, 6.52, 28.67], [-2.6, 3.68, 28.58], [-1.4, 0.84, 28.31], [-4.84, 3.17, 28.13], [-5.19, 9.07, 26.84], [-4.58, 5.07, 26.72], [-3.38, 2.2, 26.43], [-3.25, 7.85, 26.36], [-6.04, 11.29, 26.07], [-1.44, 0.96, 25.92], [-1.79, 6.89, 24.68], [-5.21, 9.2, 24.53], [0.01, -0.0, 24.26], [-3.89, 3.55, 24.16], [-2.64, 9.09, 23.88], [-6.08, 11.36, 23.71], [-2.42, 2.6, 22.52], [-1.83, 7.0, 22.39], [-4.61, 10.44, 22.05], [-0.49, 1.33, 21.95], [-3.3, 4.8, 21.67], [-2.7, 9.21, 21.56], [-3.04, 6.82, 20.47], [-2.42, 2.71, 20.21], [-1.32, 8.27, 19.83], [-5.2, 3.29, 19.83], [-3.89, 8.81, 19.59], [-3.37, 4.43, 19.06], [-7.87, 7.27, 31.12], [-7.36, 11.67, 30.92], [-6.12, 8.79, 30.78], [-5.95, 5.99, 30.65], [-0.78, 5.14, 30.47], [-4.18, 7.62, 30.58], [-4.55, 4.94, 29.02], [-7.95, 7.28, 28.84], [-6.78, 4.42, 28.67], [-6.61, 10.0, 28.58], [-5.4, 7.16, 28.31], [-0.84, 5.28, 28.13], [-1.18, 2.74, 26.84], [-0.57, 7.18, 26.72], [-7.38, 8.52, 26.43], [-7.25, 5.74, 26.36], [-2.03, 4.97, 26.07], [-5.45, 7.28, 25.92], [-5.8, 4.78, 24.68], [-1.21, 2.87, 24.53], [-3.99, 6.32, 24.27], [-7.89, 9.86, 24.15], [-6.65, 6.99, 23.86], [-2.09, 5.04, 23.7], [-6.43, 8.94, 22.45], [-5.85, 4.87, 22.35], [-0.61, 4.11, 22.05], [-4.53, 7.67, 22.02], [-7.32, 11.12, 21.7], [-6.7, 7.11, 21.49], [-7.07, 4.6, 20.27], [-6.48, 9.11, 20.08], [-5.21, 6.06, 19.92], [-1.26, 5.45, 19.89], [-7.85, 6.81, 19.47], [-7.44, 11.37, 19.39]], "largest_force_eV_per_A": 0.053}, "notes_on_the_results": {"warnings": ["In the joined cell, through much of the slab of W₂B, some distances between neighbours have changed by about 0.4 Å beyond any strain, so it may no longer have the structure that is named."]}, "run_times": ["structure search with the learned potential PET-MAD and D3 (132 atoms): 181 s on 16 vCPUs (AMD EPYC).", "r²SCAN+rVV10 relaxation of a slab in our DFT code, 3 runs (60 to 132 atoms): 104 to 200 s each on 16 vCPUs (AMD EPYC, Intel Xeon).", "r²SCAN+rVV10 single point of a slab in our DFT code, 3 runs (60 to 132 atoms): 29 to 157 s each on 16 vCPUs (AMD EPYC, Intel Xeon)."]}